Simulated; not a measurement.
{"formula": "TiVNi", "space_group": "P4/nmm", "property": "altermagnetism and spin splitting", "method": {"name": "r²SCAN", "program": "dft", "known_error": "Its classing of a given order agreed with a second analysis for all 137 antiferromagnets in our tests, so it is as sure as the calculated order and structure."}, "notes": ["In the calculated order, spins are opposed in half of the V–V pairs at 2.49 Å and in all at 3.09 Å. The real crystal's pattern can be another."], "caution": "The crystal's structure or ground state is in some doubt; see the notes after the results.", "values": {"is_altermagnet": false, "largest_spin_moment_within_a_sphere_μB": 0.59}, "structure": {"origin_choice": 2, "cell": {"a": 3.092, "c": 8.417}, "sites": [["Ti", "2c", 0.25, 0.25, 0.227], ["V", "2c", 0.25, 0.25, 0.5708], ["Ni", "2c", 0.25, 0.25, 0.9162]], "relaxed_in": "r²SCAN", "starting_structure": "a calculated one from the Alexandria database"}, "ground_state": {"method": "r²SCAN", "program": "dft", "energy_above_hull_meV_per_atom": 57, "magnetic_order": "antiferromagnetic"}, "notes_on_the_results": {"notes": ["It isn't an altermagnet, since a translation takes one spin's atoms to the other's, which makes the two spins' bands the same at every k-point. None of the orders that were searched is one.", "The remaining notes are on the crystal's structure and ground state.", "Only some starts reach its moments, and DFT often gives such a metal moments that the real one lacks, so this one's may not be real."]}}